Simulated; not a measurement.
{"formula": "HfTaFe", "space_group": "I4mm", "property": "electric field gradients and quadrupole couplings", "method": {"name": "r²SCAN", "program": "dft", "known_error": "In our tests on 74 crystals, none a known magnet or with a U, 83 quadrupole couplings lay typically 10% from the measured ones, but small ones can be far off, and in four salts with nearly degenerate d orbitals Fe's Mössbauer splittings were mostly 1.6 to 3 times too large."}, "notes": ["The gradients are for atoms at rest. Vzz is the tensor's principal value of largest size. A coupling is the size of eQVzz/h, for the isotope's tabulated quadrupole moment Q (Stone, IAEA, INDC(NDS)-0833, 2021).", "Spin–orbit coupling is left out, which can move the gradients at and beside Hf and Ta. In our tests it moved some heavy elements' by next to nothing, and Bi's in Bi₂Se₃ by over half.", "The gradients are those of the magnetic state, whose order, uneven filling of the orbitals or slight distortion can give a site a gradient or an asymmetry that the structure's symmetry forbids. Where it makes a site's atoms differ, the largest is given. An NQR line leaves out the hyperfine field of that order, which would split it.", "The remaining notes are on the crystal's structure and ground state.", "r²SCAN puts the magnetic metals Cr, Fe and Co too low in energy beside many of their compounds, so one that has been made can seem unstable, most of all where that element is among its competing phases.", "r²SCAN can give a metal moments that are too large, or that the real one lacks, and can choose the wrong order."], "caution": "Some of these results are doubtful; see the notes after them.", "values": {"sites": {"Hf": {"Vzz_1e21_V_per_m2": -1.62, "asymmetry": 0.0, "Vzz_axis": "along c (towards a neighbouring Ta)", "isotope": "177Hf", "quadrupole_coupling_size_MHz": 132, "highest_NQR_line_MHz": 28.3}, "Ta": {"Vzz_1e21_V_per_m2": 11.5, "asymmetry": 0.0, "isotope": "181Ta", "quadrupole_coupling_size_MHz": 884, "highest_NQR_line_MHz": 189}, "Fe": {"Vzz_1e21_V_per_m2": -1.18, "asymmetry": 0.0}}}, "structure": {"cell": {"a": 3.137, "c": 10.151}, "sites": [["Hf", "2a", 0, 0, 0], ["Ta", "2a", 0, 0, 0.304], ["Fe", "2a", 0, 0, 0.6647]], "relaxed_in": "r²SCAN", "starting_structure": "a calculated one from the Alexandria database"}, "ground_state": {"method": "r²SCAN", "program": "dft", "energy_above_hull_meV_per_atom": 96, "magnetic_order": "ferromagnetic"}, "notes_on_the_results": {"notes": ["At Ta and Fe, a coarser mesh of k-points may change the gradient by up to a quarter, or by 0.04 × 10²¹ V/m² where it is small."]}, "run_times": {"this_property": ["r²SCAN single point with electric field gradients, 2 runs (3 atoms, spin-polarised): 79 s (8,000 k-points) and 2.3 min (21,600 k-points) on 16 vCPUs (AMD EPYC)."]}}